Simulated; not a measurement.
{"formula": "RbTaOI4", "space_group": "C2", "property": "effective masses", "method": {"name": "r²SCAN+rVV10 without spin–orbit coupling or phonons, as the bare bands' conductivity masses, averaged over each edge's carriers at 300 K", "program": "The DFT code and BoltzTraP2 26.3.1", "known_error": "In our tests against HSE06 with spin–orbit coupling, r²SCAN's mean masses were 8% off for the electrons of 12 semiconductors and 13% off for the holes of nine, which were mostly too light."}, "notes": ["The layers lie in the bc plane.", "A carrier's mass is the harmonic mean over directions.", "The distance to the next band is the least at one k-point, among the states within 0.1 eV of the edge.", "Spin–orbit coupling on its heavy atoms can change the masses markedly.", "Coordinates of k are in the reciprocal axes of the conventional cell.", "The remaining notes are on the crystal's structure and ground state.", "The gap of a halide in r²SCAN+rVV10 is typically 25 to 35% too narrow, by our tests."], "caution": "Some of these results are doubtful; see the notes after them.", "values": {"electron_mass_mₑ": 1.6, "electron_masses_by_direction_mₑ": {"at 10° from c": 0.71, "along b": 4.0, "at 10° from the normal to the bc plane": 4.9}, "electron_mass_within_layers_mₑ": 1.2, "electron_density_of_states_mass_mₑ": 2.5, "effective_density_of_conduction_states_at_300_K_per_cm3": 9.6e+19, "conduction_bottom_at": "Γ", "distance_to_the_next_conduction_band_eV": 0.74, "hole_mass_mₑ": 0.95, "hole_masses_by_direction_mₑ": {"along b": 0.36, "at 13° from [101]": 3.4, "at 18° from [10−1]": 13}, "hole_mass_within_layers_mₑ": 0.68, "hole_density_of_states_mass_mₑ": 2.8, "effective_density_of_valence_states_at_300_K_per_cm3": 1.2e+20, "valence_top_at": "zone-boundary point k = (1, 0, −0.5)", "distance_to_the_next_valence_band_eV": 0.13}, "structure": {"cell": {"a": 14.554, "b": 3.985, "c": 8.453, "beta": 107.3}, "sites": [["Rb", "2a", 0, 0, 0], ["Ta", "2b", 0, 0.4523, 0.5], ["O", "2b", 0, 0.9953, 0.5], ["I", "4c", 0.1405, 0.5023, 0.3414], ["I", "4c", 0.1455, 0.5005, 0.8007]], "relaxed_in": "r²SCAN+rVV10", "starting_structure": "a calculated one from the Alexandria database"}, "ground_state": {"method": "r²SCAN+rVV10", "program": "dft", "energy_above_hull_meV_per_atom": 25, "magnetic_order": "none"}, "notes_on_the_results": {"notes": ["With spin–orbit coupling the conduction bottom is at a point near k = (0.17, 0, 0.04), so the electrons' masses may differ from these."]}, "run_times": {"this_property": ["r²SCAN+rVV10 single point with band energies, 2 runs (7 atoms, 36 k-points): 11 s (bands at 1 k-point) and 45 s (bands at 64 k-points) on 4 vCPUs (Intel Xeon).", "r²SCAN+rVV10 single point with band energies, 5 runs (7 atoms, 36 k-points): from 5 s (bands at 111 k-points) to 27 s (bands at 320 k-points) on 16 vCPUs, summing to 95 s.", "BoltzTraP2, band interpolation and Boltzmann transport (7 atoms, 4 bands, 655 irreducible k-points): 21 s on 4 vCPUs (AMD EPYC).", "Together these used 30 vCPU-minutes."]}}